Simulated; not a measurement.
{"formula": "Rb3TaTeSe3", "space_group": "R3m", "property": "refractive index and optical absorption", "method": {"name": "r²SCAN+rVV10 by independent particles, moved to HSE06's gap, without excitons, local fields, phonons or spin–orbit coupling", "program": "dft", "known_error": "In our tests on 54 crystals with direct gaps over 1.2 eV, it missed the refractive index measured below the gap by 3% on average, while Abbe numbers were about a quarter too high, and absorption near the edge was often only half the measured."}, "notes": ["If p, d or f levels of Te form a band edge, spin–orbit coupling mixes them, which can brighten a weak or forbidden transition, though not one that parity forbids.", "The onsets share the error of HSE06's gap. In our tests on 150 semiconductors to which it gave 1 to 4 eV, HSE06 missed the measured gap by 0.3 eV on average, and was up to about 1 eV too narrow in ionic ones.", "Coordinates of k are in the reciprocal axes of the conventional cell.", "The remaining notes are on the crystal's structure and ground state.", "The gap in r²SCAN+rVV10 is typically 20 to 30% too narrow, by our tests.", "With spin–orbit coupling a gap in r²SCAN+rVV10 is usually too narrow, so it needn't be nearer the real one than the gap without."], "caution": "Some of these results are doubtful; see the notes after them.", "values": {"refractive_index_at_long_wavelengths": 2.15, "electronic_permittivity": 4.62, "refractive_index_at_589_nm": 2.33, "refractive_index_at_589_nm_by_polarisation": {"across c": 2.31, "along c": 2.36}, "birefringence_at_long_wavelengths": 0.021, "birefringence_at_589_nm": 0.047, "abbe_number": 7.0, "onset_of_direct_absorption_at_1_per_μm_eV": 2.88, "onset_above_band_gap_eV": 0.01, "onset_of_direct_absorption_at_10_per_μm_eV": 3.07, "direct_absorption_at_589_nm_per_μm": 0, "efficiency_of_an_ideal_solar_cell_0.5_μm_thick_by_direct_absorption_percent": 6.0}, "structure": {"cell": {"a": 11.108, "c": 8.18}, "sites": [["Rb", "9b", 0.1471, 0.8529, 0], ["Ta", "3a", 0, 0, 0.6173], ["Te", "3a", 0, 0, 0.2903], ["Se", "9b", 0.217, 0.783, 0.3864]], "relaxed_in": "r²SCAN+rVV10", "starting_structure": "a calculated one from the Open Quantum Materials Database"}, "ground_state": {"method": "r²SCAN+rVV10", "program": "dft", "energy_above_hull_meV_per_atom": 32, "magnetic_order": "none"}, "notes_on_the_results": {"notes": ["Every transition is moved up by 0.53 eV, which makes the least direct gap 2.87 eV, as in HSE06. That is also its band gap.", "The transition across r²SCAN+rVV10's least direct gap, at the zone-boundary point k = (0, 1, 0.5), is weak: its Kane energy 2|p|²/m is 0.61 eV, as a mean over polarisations (0.92 across c and 0.00 along c). That is summed over the 2 transitions within about 0.03 eV of the lowest. The first transition at that point whose mean Kane energy is 1 eV or more lies 0.03 eV higher.", "The polarisations' onsets lie close together: their spread, from where one reaches 1 per μm to where all do, is 0.01 eV.", "Up to 10 eV, the mean ε₂, smoothed by 0.1 eV, has 6 peaks, of which the lowest in energy and the most prominent are 5.3 at 3.5 eV, 7.1 at 4.5 eV, 5.4 at 5.2 eV and 6.0 at 7.0 eV.", "Sunlight (AM1.5G) offers 2.6 mA/cm² above the band gap of 2.87 eV, of which a film 500 nm thick on a mirror, with no reflection at its front, absorbs 2.6. With only the radiative loss of a perfect absorber with that gap, a film's efficiency would be 6.0%.", "Spin–orbit coupling, which is left out, narrows the least direct gap by 0.18 eV, and may move the onsets by as much. The Abbe number would be lower, with the edge so near to blue light."]}, "run_times": {"this_property": ["HSE06 single point with band energies (8 atoms, 28 k-points, bands at 2 k-points): 18 s on 16 vCPUs (AMD EPYC).", "r²SCAN+rVV10 single point with independent-particle optics (8 atoms, 4×4×4 k-mesh, 107 bands, k·p interpolation between the k-points): 67 s on 4 vCPUs (Intel Xeon).", "r²SCAN+rVV10 single point with independent-particle optics (8 atoms, 4×4×4 k-mesh, 1 k-point for the optics, 23 empty bands): 34 s on 4 vCPUs (Intel Xeon).", "Together these used 12 vCPU-minutes."]}}